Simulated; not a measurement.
{"formula": "RhSbSe", "space_group": "P2_13", "property": "point defect", "of": {"defect": "Sb vacancy"}, "method": {"name": "HSE06 supercell at one k-point, with the atoms held where r²SCAN left them after a search in PBEsol, and corrected for its size", "program": "VASP 6.6.1, with our DFT code for the band gap and the permittivities, our DFT code for the step to the valence-band top, and pydefect 0.10.1 for the correction", "known_error": "This sort of defect wasn't checked systematically, but donors' levels deeper than 0.1 eV were 0.3 eV from measured ones on average, and anion vacancies' 0.5 eV. Any check of this hybrid's levels against measurement, here or in the notes, used r²SCAN's step from the supercell's highest filled level to the valence-band top. None was repeated with the hybrid's own step, which is used here. That step is calculated in our DFT code, and is taken to be the same in VASP."}, "notes": ["This method has missed carriers that trap themselves on low-spin Co in its oxides, so it may miss one on Rh here, and a level near a band edge may in truth be deeper."], "caution": "Some of these results are doubtful; see the notes after them.", "structure": {"cell": {"a": 6.224}, "sites": [["Rh", "4a", 0.2539, 0.2539, 0.2539], ["Sb", "4a", 0.6271, 0.6271, 0.6271], ["Se", "4a", 0.8713, 0.8713, 0.8713]], "relaxed_in": "r²SCAN", "starting_structure": "a calculated one from the Materials Project"}, "values": {"host_band_gap_eV": 1.19, "stable_charges": null, "transition_levels": [{"charges": "+1/0", "above_valence_band_eV": 0.5, "below_conduction_band_eV": 0.69}, {"charges": "0/-2", "above_valence_band_eV": null, "below_conduction_band_eV": null}]}, "ground_state": {"method": "r²SCAN", "program": "our DFT code", "energy_above_hull_meV_per_atom": 0, "magnetic_order": "none"}, "notes_on_the_results": {"notes": ["Charges from +3 to −3 were calculated, in a supercell of 48 atoms whose images lie 10.8 Å apart. There, at one mean-value k-point, away from Γ, VASP relaxed 23 defect structures with PBEsol, and then, with r²SCAN, the best at each charge that the defect held. A relaxation stops, often at its first step in the second functional, once it is predicted to gain under 4 meV more in the first or 8 meV in the second, and that gain is counted. One that runs out of steps may have up to 50 meV left. The size correction (after Kumagai and Oba) uses a static permittivity of 25.", "VASP then ran HSE06 on six of the defect's structures and on the perfect cell, with the atoms held. Those are the states that were stable in r²SCAN or might become so, and the hybrid hasn't tested any other charge. The valence-band top is the perfect cell's highest level, moved by HSE06's own step from its k-point to the true top, and the gap of 1.2 eV is HSE06's by our DFT code. These values leave out spin–orbit coupling, which narrows the ground state's gap by 0.05 eV. The step from the perfect cell's highest filled level to the valence-band top is 0.34 eV, by two HSE06 runs in our DFT code on r²SCAN's structures: the perfect supercell at its one k-point, and the crystal's own cell on a k-mesh. Having only one k-point shifts that level, usually downwards through the exact exchange, and counting the step from it cancels that error.", "At a charge of −1 it was run only without spin, between two states that have spin. So a lower state there may have been missed, and the level that skips it isn't settled.", "A carrier that is widely spread in r²SCAN isn't shown to be localised in the hybrid. In so small a cell its exchange with itself and the size correction then make its level too deep, so that isn't settled.", "The level (+1/0) lies 0.50 eV above the valence-band top and 0.69 eV below the conduction-band bottom. (0/−2) isn't settled, and came out 0.70 eV above the valence-band top and 0.49 eV below the conduction-band bottom. It takes more than one electron at once (negative U), and there the charge −1 lies 0.13 eV higher.", "Counting from the valence-band top, the study from r²SCAN's energies, in the same gap, has (+1/0) at 0.63 eV; (0/−1) at 0.86 eV; (−1/−2) at 0.94 eV.", "At a charge of +1, its 3 nearest Rh (at first 2.61 Å away) move about 0.1 Å outwards, and its nearest Se (at first 2.63 Å away) moves about 0.35 Å inwards. At a charge of 0, with one unpaired electron and 65% of the atoms' spin on two Rh, its 3 nearest Rh (at first 2.61 Å away) move about 0.1 Å outwards, and its nearest Se (at first 2.63 Å away) moves about 0.3 Å inwards. At a charge of −2, with one unpaired electron and 77% of the atoms' spin on three Rh, its 3 nearest Rh (at first 2.61 Å away) move about 0.05 Å outwards, and its nearest Se (at first 2.63 Å away) moves about 0.2 Å inwards.", "In HSE06 some of the charge is in a band at a charge of −3, so that state is left out.", "In r²SCAN another spin lay about as low at a charge of −1 and −2. The hybrid wasn't run with that spin, so such a charge may be more stable than it seems here.", "Separate calculations, on this crystal or similar ones, suggest that, at a charge of +3 or +2, the vacancy may have a lower structure than this search found, in which an atom of another element has left its own site for the empty one. So the values that this is estimated to change most aren't given, and others may be off by some tenths of an eV. The other values and notes are for the structures that were found, which may persist behind a barrier that wasn't calculated.", "The remaining notes are on the crystal's structure and ground state.", "Without spin–orbit coupling, a narrow gap in r²SCAN of a compound of Sb, Te, Hg or Tl can be too wide as well as too narrow."]}, "run_times": {"this_property": ["Our DFT code, HSE06 single point with band energies (12 atoms, 54 k-points, bands at 5 k-points): 1.7 min on 16 vCPUs (AMD EPYC).", "Our DFT code, HSE06 single point (12 atoms, 54 k-points): 33 s on 16 vCPUs (AMD EPYC).", "Our DFT code, r²SCAN single point with band energies (12 atoms, 5×5×5 k-mesh, bands at 4 k-points): 10 s on 4 vCPUs (AMD EPYC).", "Our DFT code, r²SCAN DFPT Γ-point phonons, permittivity and Born charges with their ground state (12 atoms, 5×5×5 k-mesh, further k-points of its own for the field's response): 73 s on 16 vCPUs (AMD EPYC).", "pydefect, finite-size charge corrections, 34 runs: 2 to 4 s each on 4 vCPUs, summing to 84 s.", "Our DFT code, HSE06 single point of the perfect supercell for the step to the valence-band top (48 atoms, 1 k-point): 26 s on 16 vCPUs (Intel Xeon).", "Our DFT code, HSE06 single point with band edges for the step to the valence-band top (12 atoms, 64 k-points): 33 s on 16 vCPUs (Intel Xeon).", "Its runs, timed or not, include those on the perfect crystal, and the semilocal search for the defect's structures."]}}